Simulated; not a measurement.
{"step": "Ir(EtCp)(cod)* → Ir(EtCp)* + cod*", "covered_by": "NH*, 9 in the cell, or 5.6 a nm²", "abbreviations": {"EtCp": "ethylcyclopentadienyl, C7H9", "cod": "1,5-cyclooctadiene, C8H12"}, "face": "Ir(111)", "about": "Part of a network of reactions for the thermal atomic layer deposition of Ir on itself. The slab was cut from the crystal at rev-vdW-DF2's lattice (a = 3.859 Å), and is 11.1 Å thick, with its lowest 67% of atoms held. In rev-vdW-DF2's tests of this slab with Cl, CO and an adatom, a finer k-mesh than the energies' moved an energy of adsorption by up to 0.02 eV (1.0%), a wider cell (where the site was the same) by 0.05 eV (2.3%), and more held layers by 0.06 eV (2.9%), where the percentages are of those energies' mean size.", "method": "Plane-wave PAW DFT in our DFT code. rev-vdW-DF2 made the structures and vibrations, from starts that learned potentials proposed, and r²SCAN+rVV10, optB88-vdW and RPBE are single points on those structures. optB88-vdW is close kin to rev-vdW-DF2, so their agreement shows little. RPBE has no dispersion, so it binds large fragments too weakly, to the slab and to each other. A star marks what is adsorbed. Energies are electronic, with no zero-point energy unless they say so. PET-MAD ran with D3 dispersion. The slab is Ir150, with its lowest 100 atoms held, in a cell of 1.61 nm² by 32.5 Å, with a dipole correction. Its k-mesh is 2×2 shifted for structures and 3×3 shifted for energies, which are extrapolated from a Gaussian smearing of 0.2 eV. Each energy had a search for lower electronic states. rev-vdW-DF2's also tested for a magnet, and the other methods have spin only where it found one. In a bond or a structure the slab's atoms are marked (s) and the layer's (l), and z is from the slab's highest atom under the layer alone. Atoms count as bonded within 1.22 times the sum of their covalent radii plus 0.1 Å, and hollows of different stacking aren't told apart. Wavenumbers are with the slab held still, so by the reduced mass the stretch of a bond to one of its atoms is too low, by up to about half where that atom is much the lighter. The layer is held still too, so the stretch of a heavy atom's bond to one of its light atoms can be several times too low. The layer's copies are spectators, and whatever the equation names is added to them. Every structure has that same count, which stay whole on the slab but are arranged anew, and its energy is taken against the layer alone, as its own search arranged it, which needn't be the lowest way. What is added can squeeze the spectators into the rest of a small cell, which can cost more than on a wide face at this coverage. Only a metal atom that is added, bare or in a complex, may bond to spectators, and not if one of its ligands is their like. Any other bond to one counts as another species, and so as another step. Whether such a layer would form, or last at a process's temperature, isn't tested here. Each reactant and product is at its lowest found, in a cell of its own with the whole layer. But Ir(EtCp)(cod)* was sought by landing the free molecule, so a lower form may lie behind a barrier. A path may pass through such a form, and the values still count from the given one.", "the_layer_alone_in_rev-vdW-DF2": {"copies_by_their_bonds": {"N to 3 Ir": 9}}, "search": "The learned potential PET-MAD began 64 scans, tried tops in 240 further arrangements of the spectators, and refined the lowest. DFT tried 2 of its lowest paths, and a lower one may exist. Moves between sites, of the spectators too, are taken to be faster than the step.", "known_errors": ["Against 15 barriers of small molecules on Ru, Rh, Ir and NiAl, derived from measurements (three are those of functionals that match molecular beams, one of them RPBE), the mean absolute error was 0.41 eV (46% of the mean size) in rev-vdW-DF2, 0.50 (55%) in r²SCAN+rVV10, 0.35 (39%) in optB88-vdW and 0.16 (18%) in RPBE. On average rev-vdW-DF2 put the 7 from the gas 0.56 eV (77%) too low, the 5 splittings on the surface 0.29 eV (31%) too low and the 3 recombinations 0.28 eV (22%) too high. In rev-vdW-DF2, 29 differences between them of over 0.2 eV (0.87 on average) were 58% off, and 86% had the right sign. So rev-vdW-DF2 missed our pass mark (0.2 eV and 25%, with differences under 50% off and 85% right in sign). RPBE met it. Trends between faces are barely tested. No measured case had a halogen, a precursor or a large ligand, or was on Mo or a silicide.", "In all 26 whole reactions that were checked against tabulated enthalpies (of metal halides, carbonyls and RuO₄), all four methods put the way from the gaseous precursor to the film too far uphill, by a mean 1.6 to 1.9 eV a molecule (47% to 57% of the mean size). Their spread doesn't show this error, and how it's shared among the steps is unknown.", "That check is of clean faces. Among spectators only two values were checked, water's binding among O on Ru and CO's barrier to burning among O on Rh (with 0.44 of a layer, against the measured 0.5), and the mean absolute error was 0.18 eV (20% of the mean size) in rev-vdW-DF2, 0.33 (37%) in r²SCAN+rVV10, 0.18 (21%) in optB88-vdW and 0.27 (30%) in RPBE. These are too few for a pass.", "A lower arrangement may exist. A fragment that is no step's reactant has seldom had such a start.", "Of 161 random states and tops on covered faces, a search twice as long from another seed found one lower by over 0.1 eV for 29 (18%), by 1.12 eV at most, and only a higher one for 25. It found one for 1 of the 2 that had none.", "In 14 random cases with no spin in the narrower cells, VASP's r²SCAN+rVV10 gave the saddles' heights over their two ends within 0.008 eV of this program's on average (1.0% of their mean size), and 0.04 eV at worst."], "outcome": "On the lowest proposed path DFT couldn't converge this step's saddle, so the barrier is only an estimate, which may be too high or too low. The top is no stationary point: DFT relaxed it with its reacting coordinates held where PET-MAD's path was highest, and with springs on any other bond within the adsorbate that was about to part. ", "top_above_the_reactants_eV": {"clean": {"r²SCAN+rVV10": 1.6, "optB88-vdW": 1.7, "RPBE": 2.43}}, "top_above_the_free_molecule_eV": {"clean": {"r²SCAN+rVV10": -0.06, "optB88-vdW": 0.24, "RPBE": 2.68}}, "in_rev-vdW-DF2": {"apart": {"Ir(EtCp)(cod)*": "it lies clear of the slab"}, "at_the_top": {"bonds_to_the_slab_Å": "none, and the nearest contact is 2.56 Å", "own_bonds_Å": {"C2–C6": 1.53, "Ir1–C9": 2.27, "C6–C9": 1.5, "Ir1–C10": 2.24, "C9–C10": 1.44, "Ir1–C12": 2.29, "C10–C12": 1.44, "Ir1–C14": 2.16, "C12–C14": 1.43, "Ir1–C16": 2.13, "C9–C16": 1.44, "C14–C16": 1.47, "Ir1–C18": 2.1, "Ir1–C20": 2.11, "C18–C20": 1.46, "C20–C22": 1.53, "C22–C25": 1.54, "C25–C28": 1.5, "C28–C30": 1.34, "C30–C32": 1.5, "C18–C35": 1.52, "C32–C35": 1.53}, "bader_charge_e": 0.04, "bader_charges_e": {"Ir1": 0.45, "C2": 0.03, "C6": 0.08, "C9": -0.07, "C10": -0.12, "C12": -0.1, "C14": -0.08, "C16": -0.09, "C18": -0.16, "C20": -0.14, "C22": 0.06, "C25": 0.06, "C28": -0.04, "C30": -0.04, "C32": 0.05, "C35": 0.05}, "work_function_eV": {"the_layer_alone": 3.59, "with_it": 3.67}, "wavenumbers_cm-1": "23 29 33 40 46 52 60 65 94 97 109 145 158 203 217 230 257 276 288 299 313 346 381 405 414 462 479 525 560 568 619 623 676 695 727 759 773 796 808 810 854 864 871 888 889 898 909 966 972 979 989 994 1002 1027 1032 1041 1043 1050 1059 1109 1146 1181 1187 1199 1207 1230 1246 1250 1267 1291 1295 1318 1322 1324 1342 1350 1353 1361 1363 1373 1392 1406 1420 1425 1434 1440 1451 1457 1460 1671 2880 2883 2893 2894 2894 2901 2914 2919 2937 2940 2945 2947 2995 3004 3005 3011 3029 3064 3127 3129 3163", "to_the_nearest_spectators_Å": ["Ir1–H(l) 1.97", "H8–H(l) 1.97", "H19–N(l) 2.72"]}}, "notes": ["Ir(EtCp)(cod)* is bound differently on the clean face (C to 1 Ir), so the two faces' values are of unlike states.", "On the clean face, the reactants are still whole on both sides of the saddle, so it only changes how they're bound. ", "In RPBE the reactant lies above the free molecule at this structure, so barriers and rates from that state mean little there."], "run_times": ["a search for a fragment's layers with the learned potential PET-MAD (200 atoms): 5,851 s on 16 vCPUs (AMD EPYC).", "anneals by molecular dynamics, and relaxations with a learned potential, and not DFT (168 atoms): 184 s on one shared H100.", "relaxations with a learned potential, and not DFT (168 atoms): 2 s on one shared H100.", "rev-vdW-DF2 relaxation of a slab in our DFT code, 4 runs (168 atoms): 226 to 295 s each on 16 vCPUs (AMD EPYC).", "a run of our DFT code that needed more memory, 2 runs (168 atoms): 299 to 315 s each on 16 vCPUs (AMD EPYC).", "rev-vdW-DF2 single point on a slab in our DFT code, with a search for lower electronic states, 3 runs (168 to 205 atoms): 754 to 1,170 s each on 32 vCPUs (AMD EPYC).", "a search for a fragment's poses with the learned potential PET-MAD (187 atoms): 888 s on 16 vCPUs (AMD EPYC).", "a search for a step's saddles with the learned potential PET-MAD, 2 runs (187 to 205 atoms): 7,473 to 12,334 s each on 16 vCPUs (AMD EPYC, Intel Xeon).", "a search for a fragment's poses among spectators with the learned potential PET-MAD (205 atoms): 1,094 s on 16 vCPUs (Intel Xeon).", "rev-vdW-DF2 search for a saddle and its ends in our DFT code, with the learned potential PET-MAD choosing the steps (205 atoms): 18,345 s on 16 vCPUs (Intel Xeon).", "r²SCAN+rVV10 single point on a slab in our DFT code, with a search for lower electronic states (168 atoms): 865 s on 16 vCPUs (AMD EPYC).", "optB88-vdW single point on a slab in our DFT code, with a search for lower electronic states (168 atoms): 313 s on 16 vCPUs (AMD EPYC).", "RPBE single point on a slab in our DFT code, with a search for lower electronic states (168 atoms): 285 s on 16 vCPUs (AMD EPYC).", "rev-vdW-DF2 single point on a slab in our DFT code, with a search for lower electronic states (168 atoms): 105 s on 16 vCPUs (AMD EPYC).", "r²SCAN+rVV10 single point on a slab in our DFT code, with a search for lower electronic states (205 atoms): 666 s on 32 vCPUs (AMD EPYC).", "optB88-vdW single point on a slab in our DFT code, with a search for lower electronic states (205 atoms): 228 s on 32 vCPUs (AMD EPYC).", "RPBE single point on a slab in our DFT code, with a search for lower electronic states (205 atoms): 949 s on 32 vCPUs (Intel Xeon).", "rev-vdW-DF2 force constants of an adsorbate by finite differences in our DFT code, 7 runs (205 atoms): 2,049 to 7,061 s each on 16 vCPUs (AMD EPYC, Intel Xeon)."]}